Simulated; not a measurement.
{"formula": "CrFeB", "space_group": "C2/m", "property": "magnetic ground state among collinear orders", "method": {"name": "r²SCAN", "program": "dft", "known_error": "On metals of V to Ni other than oxides and halides in our tests, it told rightly whether a magnet has a net moment or is an antiferromagnet in 82 of 96, made strong magnets' net moments 14% too large on average, and gave moments to 13 of 22 that have no magnetic order. Its competing phases and elements may have used any of our builds. Put on one zero, their energies agreed within 0.13 meV per atom in nine of ten, but about one magnetic run in fifty ended in another state."}, "notes": ["The moments are spins alone, and a site's is that within a sphere whose radius is about 0.4 of its atom's shortest bond.", "r²SCAN puts the magnetic metals Cr, Fe and Co too low in energy beside many of their compounds, so one that has been made can seem unstable, most of all where that element is among its competing phases.", "Plain r²SCAN's moments in the antiferromagnetic metals that we tested were about right where the measured ones are large, but 1 to 2 μB too high where those are about 2 μB or less. Plain r²SCAN also gives moments, small or large, to many metals that have no magnetic order."], "caution": "Some of these results are doubtful; see the notes after them.", "structure": {"cell": {"a": 8.103, "b": 2.913, "c": 5.778, "beta": 124.31}, "sites": [["Cr", "4i", 0.0909, 0, 0.3586], ["Fe", "4i", 0.3239, 0, 0.9186], ["B", "4i", 0.3779, 0, 0.3402]], "relaxed_in": "r²SCAN", "starting_structure": "a calculated one from the Alexandria database"}, "values": {"magnetic_order": "antiferromagnetic", "kind_of_order_is_decided_in_this_method": true, "net_moment_μB_per_formula_unit": 0.0, "site_moments_μB": {"Cr": [1.02, -1.02], "Fe": [2.31, -2.31], "B": [0.08, -0.08]}, "list_of_orders": [{"order": "the ground state's order (spins opposed in none of the Fe–Fe pairs at 2.39 Å, all at 2.45 Å and all of the Cr–Cr pairs at 2.59 Å)", "energy_meV_per_magnetic_atom": -49}, {"order": "spins opposed in none of the Fe–Fe pairs at 2.39 Å, all at 2.45 Å and none of the Cr–Cr pairs at 2.59 Å (0.3 μB on Cr)", "energy_meV_per_magnetic_atom": -12.6}, {"order": "parallel spins (no moment on Cr)", "energy_meV_per_magnetic_atom": 0}, {"order": "spins opposed in all of the Fe–Fe pairs at 2.39 Å, all at 2.45 Å and all of the Cr–Cr pairs at 2.59 Å (0.5 μB on Cr)", "energy_meV_per_magnetic_atom": 86}]}, "ground_state": {"method": "r²SCAN", "program": "dft", "energy_above_hull_meV_per_atom": 99}, "notes_on_the_results": {"notes": ["By their coarse meshes of k-points, the list's energies can be several meV off.", "Spins are parallel out to 2.39 Å, and opposed in all of the Fe–Fe pairs at 2.45 Å and in all of the Cr–Fe pairs at 2.53 Å.", "This is the lowest state found from 42 collinear starts. The list's distances and energies, per Cr or Fe atom, are from rougher runs with fewer k-points, on one structure close to the final one. With the two compared states relaxed and with the full k-points, this state lies 31 meV per Cr or Fe atom below parallel spins. The list leaves out further states, from +41 up."]}}